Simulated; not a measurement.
{"formula": "Au4Si", "space_group": "I-42m", "property": "electron–phonon coupling and superconductivity", "method": {"name": "An attempt at harmonic phonons and their coupling to the electrons by linear response in r²SCAN, without spin–orbit coupling, and then at the isotropic Eliashberg equations, with an assumed μ* of 0.13, the conventional value (arXiv:cond-mat/9604124), which we take at the phonons' root mean square energy", "program": "dft", "known_error": "In our tests, several metals that have been made had an imaginary phonon in PBEsol, and of the 48 that didn't, three had one in r²SCAN."}, "notes": ["The DFT code relaxed the crystal again in r²SCAN, where its volume is the same. Linear response gave its harmonic phonons and their coupling to the electrons, on a mesh that stands for a supercell 17 Å wide. The electrons' smearing of 0.4 eV, with which the phonons were calculated, can hide a weak charge-density wave. For the sums over the Fermi surface, the phonons and their coupling were interpolated onto a much denser mesh.", "Spin–orbit coupling is left out, which may matter with Au."], "caution": "Some of these results are doubtful; see the notes after them.", "values": {"electron_phonon_coupling_lambda": null, "superconducting_temperature_K": null}, "structure": {"cell": {"a": 5.709, "c": 5.532}, "sites": [["Au", "8i", 0.2045, 0.2045, 0.3377], ["Si", "2a", 0, 0, 0]], "relaxed_in": "r²SCAN", "starting_structure": "a calculated one from the Open Quantum Materials Database"}, "ground_state": {"method": "r²SCAN", "program": "dft", "energy_above_hull_meV_per_atom": 0, "magnetic_order": "none"}, "notes_on_the_results": {"notes": ["No value is given. In r²SCAN it has an imaginary harmonic phonon, of 0.5i meV at q = (0.75, 0.25, 0) in the reciprocal axes of the cell that is given, which is small enough to be an error of the meshes or the functional. In that phonon, Au has 99% of the atoms' mean square displacement. That displacement is 99% in the plane of a and b. Of the mean square motion between Au and its nearest neighbours (Si), 1% is along the bonds and the rest across them. There were 5 runs, in which the phonons' mesh, the k-points and the Fermi surface's mesh stood for supercells of the following widths. At 11, 33 and 89 Å, some phonons came out imaginary between the calculated wavevectors, and λ was 0.25. At 15, 29 and 98 Å, some phonons came out imaginary between the calculated wavevectors, and λ was 0.24. At 17, 34 and 103 Å, some phonons came out imaginary between the calculated wavevectors, and λ was 0.28. At 20, 39 and 98 Å, a calculated phonon was imaginary, at 0.4i meV. At 20, 59 and 98 Å, a calculated phonon was imaginary, at 0.5i meV. The last run that gave numbers is the one at 17, 34 and 103 Å.", "The run's numbers follow all the same. They may be far off.", "Coupling: λ = 0.28, with 0.09 states per eV per atom at r²SCAN's Fermi level. The phonons that couple have a logarithmic mean of 3.7 meV and a root mean square of 10.1 meV, so λ⟨ω²⟩ = 29 meV². That product goes inversely as the mass of the atoms that move, so it weighs light atoms most, and compares the strength of scattering only between crystals of like masses. The highest phonon is 44.6 meV.", "Phonons under 4.0 meV give half of λ. By wavevector, the 18% of the zone that couples most strongly gives half. The three lowest of the 15 branches give 63%. By the atoms that move, Au gives 0.27 and Si gives 0.02.", "Transition: the isotropic Eliashberg equations give none down to 0.1 K with an assumed repulsion of μ* = 0.13, or even 0.10.", "The coupling makes the electrons 1 + λ = 1.28 times as heavy, and with that their heat capacity over the temperature is γ = 1.43 mJ/(mol K²) per formula unit. The bands alone give a plasma energy of E = 3.5 eV and a Fermi speed of v = 0.95 × 10⁶ m/s, in the mean over directions. With no isotropic transition, no gap, penetration depth or coherence length is given.", "With an eighth of the points on the mesh for the Fermi surface, λ comes out within 1%. The full mesh's density of states is within 3% of the converged one. These numbers are from the run at 17, 34 and 103 Å. The usual correction of the interpolated phonons, from a finer mesh of k-points, couldn't be had, so they are interpolated plainly, which can put λ a fifth or more off."]}, "run_times": {"this_property": ["r²SCAN single point, 2 runs (5 atoms): 5 s (5×5×5 k-mesh) and 13 s (10×10×10 k-mesh) on 4 vCPUs.", "r²SCAN relaxation (5 atoms, 8×8×8 k-mesh, 2 steps): 7 s on 4 vCPUs (AMD EPYC 9R45).", "r²SCAN DFPT electron–phonon coupling with its ground state, Boltzmann resistivity and Eliashberg equations, 2 runs (5 atoms): 38 min (432 k-points, 16-point q-mesh, 8,192-point fine k- and q-mesh) and 5.8 h (360 k-points, 45-point q-mesh, 9,720-point fine k- and q-mesh) on 60 vCPUs (Intel Xeon).", "r²SCAN DFPT electron–phonon coupling with its ground state, Boltzmann resistivity and Eliashberg equations (5 atoms, 6×6×6 k-mesh, 3×3×3 q-mesh, 20×20×20 fine k- and q-mesh): 5.2 min on 16 vCPUs (AMD EPYC).", "r²SCAN DFPT electron–phonon coupling with its ground state, Boltzmann resistivity and Eliashberg equations, completed despite an imaginary phonon, 2 runs (5 atoms, 4×4×4 q-mesh, 20×20×20 fine k- and q-mesh): 14 min (8×8×8 k-mesh) and 21 min (12×12×12 k-mesh) on 60 vCPUs (Intel Xeon).", "Together these used 426 vCPU-hours."]}}